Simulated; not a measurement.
{"fragment": "SiF2CH3", "formula": "SiCH3F2", "face": "CoSi₂(110)", "about": "Part of a network of reactions for the thermal atomic layer deposition of CoSi2 on itself. The slab was cut from the crystal at rev-vdW-DF2's lattice (a = 5.349 Å), and is 7.6 Å thick, with its lowest 60% of atoms held and Co and Si outermost. In rev-vdW-DF2 its surface energy is 16% above that of the lowest face that was tried, (111), at chemical potentials midway between those of the film's equilibria with its two neighbouring solids. In rev-vdW-DF2's tests of this slab with Cl, CO and an adatom, a finer k-mesh than the energies' moved an energy of adsorption by up to 0.03 eV (1.8%), a wider cell (where the site was the same) by 0.02 eV (1.3%), and more held layers by 0.03 eV (1.8%), where the percentages are of those energies' mean size.", "method": "Plane-wave PAW DFT. rev-vdW-DF2 made the structures and vibrations, from starts that learned potentials proposed, and r²SCAN+rVV10, optB88-vdW and RPBE are single points on those structures. optB88-vdW is close kin to rev-vdW-DF2, so their agreement shows little, and RPBE has no dispersion, so it binds large fragments too weakly. A star marks what is adsorbed. Each fragment is alone in its cell on a clean face, where a film that grows is crowded and rough. Energies are electronic, with no zero-point energy unless they say so. The slab is Co30Si60, with its lowest 54 atoms held, in a cell of 1.21 nm² by 25 Å, with a dipole correction. Its k-mesh is 2×2 shifted for structures and 3×3 shifted for energies, which are extrapolated from a Gaussian smearing of 0.2 eV. Each energy had a search for lower electronic states. rev-vdW-DF2's also tested for a magnet, and the other methods have spin only where it found one. Free molecules and solids were relaxed in rev-vdW-DF2 too, in cells and meshes of their own, and each method has one cutoff for them and the slab. Atoms count as bonded within 1.22 times the sum of their covalent radii plus 0.1 Å, and hollows of different stacking aren't told apart. Wavenumbers are with the slab held still, so by the reduced mass the stretch of a bond to one of its atoms is too low, by up to about half where that atom is much the lighter.", "search": "The learned potential PET-MAD relaxed 112 starts, which were made by docking it at random sites. It then tried 64 changes to the lowest. Another learned potential relaxed 144 more starts. DFT relaxed 4 of the proposed structures.", "known_errors": ["Against 9 binding energies of H, O and small molecules on Ru, Rh and Ir, derived from measurements, the mean absolute error was 0.33 eV (29% of the mean size) in rev-vdW-DF2, 0.49 (43%) in r²SCAN+rVV10, 0.33 (29%) in optB88-vdW and 0.29 (25%) in RPBE. In rev-vdW-DF2, all of them were too strong. RPBE's error is mostly that of NH₃ and two alkanes, which it binds too weakly or not at all. In rev-vdW-DF2, 7 differences between them of over 0.2 eV (0.61 on average) were 25% off, and 100% had the right sign. So rev-vdW-DF2 missed our pass mark (0.2 eV and 25%, with differences under 50% off and 85% right in sign). Trends between faces are barely tested. No measured case had a halogen, a precursor or a large ligand, or was on Mo or a compound.", "A random 75 early fragments were searched again, about three times as hard and from another seed. In rev-vdW-DF2 that found a state over 0.1 eV lower (3% of a mean formation energy) in 6 of them, by at most 0.8 eV. The larger ones among them had had about 50 to 65 starts on PET-MAD, where later ones have 112."], "first_starts_that_became_something_else_on_PET-MAD": {"SiFCH3* + F*": 2, "CH3* + SiF2*": 1}, "formation_energy_eV": {"reaction": "CH4(g) + SiH4(g) + 2 HF(g) → SiF2CH3* + 3.5 H2(g)", "rev-vdW-DF2": -3.13, "r²SCAN+rVV10": -3.42, "optB88-vdW": -3.25, "RPBE": -2.2, "range": "1.22 eV, 41% of their mean size (0.29 eV without RPBE)", "signs": "agree"}, "in_rev-vdW-DF2": {"bonded": "Si to 1 Co", "bonds_to_the_slab_Å": {"Si5–Co(s)": [2.29]}, "own_bonds_Å": {"C1–H2": 1.1, "C1–H3": 1.1, "C1–H4": 1.1, "C1–Si5": 1.87, "Si5–F6": 1.63, "Si5–F7": 1.63}, "bader_charge_e": -0.01, "bader_charges_e": {"C1": -0.71, "H2": 0.02, "H3": 0.03, "H4": 0.01, "Si5": 2.38, "F6": -0.87, "F7": -0.88}, "work_function_eV": {"clean": 5.09, "with_it": 5.27}, "d_band_centre_of_the_bonded_atoms_when_clean_eV": -1.17, "largest_move_of_a_slab_atom_Å": 0.14, "wavenumbers_cm-1": "27 35 45 147 157 164 174 229 290 357 664 745 755 782 828 1222 1393 1399 2938 3021 3029", "structure_Å": "C1 0.00 0.00 3.39; H2 0.96 0.52 3.33; H3 -0.36 0.04 4.43; H4 0.16 -1.05 3.10; Si5 -1.26 0.81 2.27; F6 -1.53 2.27 2.93; F7 -2.67 0.03 2.55; Co(s) -0.70 0.92 0.05"}, "run_times": ["a search for a fragment's poses with the learned potential PET-MAD (97 atoms): 533 s on 16 vCPUs (Intel Xeon).", "relaxations with a learned potential, and not DFT (97 atoms): 26 s on one shared H100.", "rev-vdW-DF2 relaxation of a slab, 5 runs (90 to 97 atoms): 25 to 543 s each on 16 vCPUs (AMD EPYC, Intel Xeon).", "rev-vdW-DF2 single point on a slab, with a search for lower electronic states, 3 runs (90 to 97 atoms): 59 to 470 s each on 16 vCPUs (AMD EPYC, Intel Xeon).", "r²SCAN+rVV10 single point on a slab, with a search for lower electronic states, 2 runs (90 to 97 atoms): 132 to 216 s each on 16 vCPUs (AMD EPYC).", "optB88-vdW single point on a slab, with a search for lower electronic states, 2 runs (90 to 97 atoms): 100 to 154 s each on 16 vCPUs (Intel Xeon).", "RPBE single point on a slab, with a search for lower electronic states, 2 runs (90 to 97 atoms): 38 to 104 s each on 16 vCPUs (AMD EPYC, Intel Xeon).", "rev-vdW-DF2 force constants of an adsorbate by finite differences in the DFT code, 2 runs (97 atoms): 325 to 708 s each on 16 vCPUs (Intel Xeon)."]}